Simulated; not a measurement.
{"formula": "SmCoSb3", "space_group": "Pbcm", "property": "Bader charges", "method": {"name": "r²SCAN, with Bader's analysis of the density", "program": "our DFT code", "known_error": "In our tests on ten compounds of lanthanides with 4f in the core, our DFT code's charge on the lanthanide was 0.03 to 0.08 e higher than VASP's, and no other element's differed by more."}, "notes": ["Sites are numbered by element in the order of the structure's list, and are given only where an element's atoms differ by 0.05 e or more.", "A Bader charge is not an oxidation state: in a salt it's usually smaller, and in an alloy it also counts how the atoms share the space.", "Our own script averages the atoms' charges, and gives any maximum of the density on a bond between two like atoms of a non-metal or metalloid to those atoms.", "Electrons between the atoms, as in an electride, count as an atom's unless the density has a maximum there.", "The values leave out spin–orbit coupling.", "The remaining notes are on the crystal's structure and ground state.", "Sm is calculated as trivalent, with its 4f electrons held in the core, so their moment and levels are left out. Its PAW file is pslibrary's, regenerated with an added f projector that was set by agreement with VASP.", "r²SCAN puts the magnetic metals Cr, Fe and Co too low in energy beside many of their compounds, so one that has been made can seem unstable, most of all where that element is among its competing phases.", "The ground state's values with spin–orbit coupling are our DFT code's without it, plus the changes that VASP finds in r²SCAN, since our DFT code can't add it with our PAW files that hold 4f electrons in the core."], "caution": "The crystal's structure or ground state is in some doubt; see the notes after the results.", "structure": {"cell": {"a": 12.647, "b": 6.114, "c": 12.047}, "sites": [["Sm", "4c", 0.2, 0.25, 0], ["Sm", "4d", 0.1962, 0.7211, 0.25], ["Co", "8e", 0.4025, 0.5394, 0.6352], ["Sb", "4c", 0.4729, 0.25, 0], ["Sb", "4c", 0.7209, 0.25, 0], ["Sb", "4d", 0.2855, 0.2317, 0.25], ["Sb", "4d", 0.444, 0.6126, 0.25], ["Sb", "8e", 0.0027, 0.5151, 0.6243]], "relaxed_in": "r²SCAN", "starting_structure": "a calculated one from the Materials Project"}, "values": {"mean_charges_e": {"Sm": 1.52, "Co": -0.25, "Sb": -0.42}, "charges_of_unlike_sites_e": {"Sb1": 0.11, "Sb2": -0.77, "Sb3": -0.77, "Sb4": 0.04, "Sb5": -0.58}, "mean_basin_volumes_Å3": {"Sm": 19.5, "Co": 13.4, "Sb": 27.8}}, "ground_state": {"method": "r²SCAN", "program": "our DFT code", "energy_above_hull_meV_per_atom": 67, "magnetic_order_without_4f_moments": "antiferromagnetic", "kind_of_order_is_decided_in_this_method": false}, "notes_on_the_results": {"notes": ["The remaining notes are on the crystal's structure and ground state.", "The magnetic order is undecided, since the lowest states are too close to rank with confidence. DFT often gives a metal weak moments, outside its 4f shells, that the real one lacks, so this one's may not be real. In the real crystal, ordered 4f spins can induce such weak moments, and set their order."]}, "run_times": {"this_property": ["Our DFT code, r²SCAN single point with Bader charges (40 atoms, 108 k-points, spin-polarised): 20 min on 16 vCPUs (Intel Xeon)."]}}